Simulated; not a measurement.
{"formula": "CaMg3O4", "space_group": "Cmmm", "property": "Seebeck coefficient against doping and temperature", "of": {"carriers": "holes"}, "method": {"name": "Boltzmann equation at a constant relaxation time, on HSE06's bands with spin–orbit coupling, as our own script fitted them to its levels and r²SCAN's", "program": "The DFT code and BoltzTraP2 26.3.1", "known_error": "In our only tests with gaps over 1 eV in r²SCAN, on three oxides and TiCoSb, whose gaps reach 2.2 eV, it fell short of all 14 measured coefficients, typically by a third."}, "notes": ["BoltzTraP2 interpolated the bands from 140 k-points that symmetry leaves distinct, and misses further points near the edges by about 1 meV.", "Each mass is that of one parabolic band with as many holes and the same conductivity or Seebeck coefficient.", "The values without an axis are for grains of all orientations side by side.", "While one sign of carrier conducts, the coefficient depends on how the relaxation time changes with energy, and not on its length. The second set of values has scattering in proportion to the density of states, which in doped crystals missed measurements by more, nearly always falling short, and sometimes had the wrong sign.", "Doping only moves the Fermi level in the static crystal's bands, which is crude at 10²¹ per cm³. Phonon drag and polarons are left out, and whether the crystal can be so doped or so heated isn't calculated.", "The remaining notes are on the crystal's structure and ground state.", "The gap in r²SCAN is typically 20 to 30% too narrow, by our tests."], "caution": "Some of these results are doubtful; see the notes after them.", "structure": {"cell": {"a": 6.194, "b": 8.747, "c": 3.089}, "sites": [["Ca", "2a", 0, 0, 0], ["Mg", "2b", 0.5, 0, 0], ["Mg", "4f", 0.25, 0.25, 0.5], ["O", "4h", 0.268, 0, 0.5], ["O", "4i", 0, 0.2588, 0]], "relaxed_in": "r²SCAN", "starting_structure": "a calculated one from the Alexandria database"}, "values": {"net_doping_per_cm3": [1e+18, 1e+19, 1e+20, 1e+21], "seebeck_coefficient_microvolt_per_K": {"300 K": [588, 392, 215, 104], "600 K": [734, 537, 344, 178], "900 K": [808, 610, 414, 229]}, "seebeck_coefficient_with_scattering_by_density_of_states_microvolt_per_K": {"300 K": [494, 299, 122, 44], "600 K": [622, 424, 234, 94], "900 K": [701, 503, 309, 139]}, "seebeck_coefficient_by_axis_microvolt_per_K": {"a": {"300 K": [563, 367, 189, 90], "600 K": [707, 510, 318, 164], "900 K": [789, 591, 395, 216]}, "b": {"300 K": [618, 422, 242, 113], "600 K": [753, 556, 361, 183], "900 K": [815, 616, 419, 229]}, "c": {"300 K": [633, 437, 255, 117], "600 K": [766, 568, 372, 193], "900 K": [830, 632, 434, 244]}}, "conductivity_over_relaxation_time_1e18_per_ohm_m_s": {"300 K": [0.016, 0.16, 1.5, 12], "600 K": [0.013, 0.13, 1.3, 12], "900 K": [0.011, 0.11, 1.1, 11]}, "conductivity_over_relaxation_time_by_axis_1e18_per_ohm_m_s": {"a": {"300 K": [0.03, 0.29, 2.5, 16], "600 K": [0.019, 0.19, 1.8, 15], "900 K": [0.015, 0.15, 1.5, 13]}, "b": {"300 K": [0.0098, 0.098, 0.98, 10], "600 K": [0.0097, 0.097, 0.97, 9.7], "900 K": [0.0091, 0.091, 0.91, 8.9]}, "c": {"300 K": [0.0094, 0.094, 0.97, 11], "600 K": [0.01, 0.1, 1.0, 11], "900 K": [0.01, 0.1, 1.0, 10]}}, "fermi_level_below_the_valence_band_top_eV": {"300 K": [-0.11, -0.05, 0.02, 0.13], "600 K": [-0.29, -0.17, -0.05, 0.1], "900 K": [-0.51, -0.33, -0.15, 0.05]}, "conductivity_mass_in_electron_masses": {"300 K": [1.7, 1.7, 1.9, 2.3], "600 K": [2.2, 2.2, 2.2, 2.4], "900 K": [2.5, 2.5, 2.5, 2.6]}, "seebeck_mass_in_electron_masses": {"300 K": [2.1, 2.1, 2.4, 3.8], "600 K": [3.2, 3.2, 3.3, 4.0], "900 K": [3.8, 3.8, 3.9, 4.1]}, "highest_power_factor_over_relaxation_time_1e10_W_per_m_K2_s": {"300 K": 13, "600 K": 37, "900 K": 57}, "doping_at_that_power_factor_per_cm3": {"300 K": 1e+21, "600 K": 1e+21, "900 K": 1e+21}, "seebeck_coefficient_at_that_power_factor_microvolt_per_K": {"300 K": 104, "600 K": 178, "900 K": 229}, "gap_of_these_bands_eV": 5.8}, "ground_state": {"method": "r²SCAN", "program": "dft", "energy_above_hull_meV_per_atom": 97, "magnetic_order": "none"}, "notes_on_the_results": {"notes": ["The bands are r²SCAN's, corrected by a fit to HSE06's own levels at 64 k-points. Near the edges the fit misses a point that is left out of it by about 2 meV, on average.", "The bands have a gap of 5.80 eV, against a gap of 4.96 eV in r²SCAN with spin–orbit coupling.", "Within 0.3 eV of their top, the valence bands have maxima at Γ (one valley), at Γ (one valley, 0.07 eV lower) and at Γ (one valley, 0.10 eV lower).", "The highest power factor is sought among the dopings of 10¹⁷ to 10²¹ per cm³ that give the coefficient the carriers' own sign, and leave the Fermi level within 0.5 eV of the gap. At 300, 600 and 900 K it is still rising at one of those limits."]}, "run_times": {"this_property": ["r²SCAN+SOC single point with band energies, 2 runs (8 atoms, 120 k-points): 8 s (bands at 80 k-points) and 9 s (bands at 71 k-points) on 16 vCPUs (AMD EPYC).", "r²SCAN+SOC single point with band energies, 2 runs (8 atoms, 120 k-points): 11 s (bands at 16 k-points) and 14 s (bands at 29 k-points) on 4 vCPUs (AMD EPYC).", "Gaussian-process model of a hybrid's correction to the bands, 3 runs: 1 to 3 s each on 4 vCPUs (Intel Xeon), summing to 6 s.", "HSE06+SOC single point with band energies, 2 runs (8 atoms, 54 k-points, light settings): 27 s (bands at 20 k-points) and 39 s (bands at 28 k-points) on 16 vCPUs (AMD EPYC).", "BoltzTraP2, band interpolation and Boltzmann transport (8 atoms, 8 bands, 140 irreducible k-points): 7 s on 4 vCPUs (Intel Xeon).", "BoltzTraP2, band interpolation and search for valleys (8 atoms, 8 bands, 140 irreducible k-points): 3 s on 4 vCPUs (Intel Xeon).", "Together these used 25 vCPU-minutes."]}}